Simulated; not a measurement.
{"formula": "FeRuRh2Ir4", "space_group": "P4/mmm", "property": "Mössbauer parameters", "of": {"nucleus": "193Ir"}, "method": {"name": "r²SCAN", "program": "dft", "known_error": "These runs use the DFT code's usual PAW data, as the ground state did."}, "notes": ["The hyperfine field rests on the calculated magnetic order, leaves out its orbital and dipolar parts, which can be as large, and isn't given as a value. It has hardly been tested at this nucleus, and may be several times off.", "Spin–orbit coupling is left out, which can move the gradients at and beside Ir. In our tests it moved some heavy elements' by next to nothing, and Bi's in Bi₂Se₃ by over half.", "The gradients are those of the magnetic state, whose order, uneven filling of the orbitals or slight distortion can give a site a gradient or an asymmetry that the structure's symmetry forbids.", "A range runs over a site's atoms, which the magnetic state makes differ.", "The remaining notes are on the crystal's structure and ground state.", "r²SCAN puts the magnetic metals Cr, Fe and Co too low in energy beside many of their compounds, so one that has been made can seem unstable, most of all where that element is among its competing phases.", "r²SCAN can give a metal moments that are too large, or that the real one lacks, and can choose the wrong order."], "structure": {"cell": {"a": 3.798, "c": 7.634}, "sites": [["Fe", "1a", 0, 0, 0], ["Ru", "1c", 0.5, 0.5, 0], ["Rh", "1b", 0, 0, 0.5], ["Rh", "1d", 0.5, 0.5, 0.5], ["Ir", "4i", 0, 0.5, 0.2472]], "relaxed_in": "r²SCAN", "starting_structure": "a calculated one from the Alexandria database"}, "values": {"sites": {"Ir": {"isomer_shift_mm_per_s": {"from": 0.62, "to": 0.64}, "quadrupole_splitting_mm_per_s": {"from": -0.46, "to": -0.41}, "Vzz_1e21_V_per_m2": {"from": -2.81, "to": -2.57}, "asymmetry": {"from": 0.53, "to": 0.56}, "Vzz_axis": "at right angles to c", "contact_hyperfine_field_T": null}}}, "ground_state": {"method": "r²SCAN", "program": "dft", "energy_above_hull_meV_per_atom": 60, "magnetic_order": "antiferromagnetic"}, "notes_on_the_results": {"notes": ["The parameters are for atoms at rest. Velocities are for the γ ray of 73 keV. The splitting has the sign of eQVzz, for the ground level's tabulated quadrupole moment Q of +751 mb (Stone, IAEA, INDC(NDS)-0833, 2021).", "At Ir, a coarser mesh of k-points changes the quadrupole splitting by 0.03 mm/s.", "At Ir the calculation gives a contact hyperfine field of size 0.0 to 14.2 T.", "By Löwdin's projections in the DFT code, Ir's d orbitals hold 7.89 electrons, and dxy + dx²−y² − (dxz + dyz)/2 − dz² is +0.05, with z along the axis of Vzz. These counts move charge from anions to cations, so they compare only between sites with like neighbours, and to about 0.03 electron. A positive imbalance makes Vzz more positive, but uneven p orbitals, which aren't counted, often outweigh it.", "The isomer shift is against Ir metal, from the density at the nucleus by a straight line that is fitted to the measured shifts of 7 sites. So few sites make the known error itself unsure, and five of them are complex ions, which we calculated in salts of our own choice."]}, "run_times": {"this_property": ["r²SCAN single point with electric field gradients (16 atoms, 882 k-points, spin-polarised): 1.7 min on 16 vCPUs (Intel Xeon).", "r²SCAN single point with electric field gradients on a coarser k-mesh as a check (16 atoms, 400 k-points, spin-polarised): 1.8 min on 16 vCPUs (Intel Xeon).", "r²SCAN single point (16 atoms, 400 k-points, spin-polarised): 67 s on 16 vCPUs (AMD EPYC).", "Together these used 74 vCPU-minutes."]}}